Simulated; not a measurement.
{"formula": "CsSbF4", "space_group": "Pbam", "property": "point defect", "of": {"defect": "O on F's site", "site": ["F", "4h", 0.1627, 0.0966, 0.5]}, "method": {"name": "HSE06 supercell at one k-point, with the atoms held where r²SCAN left them after a search in PBEsol, and corrected for its size", "program": "VASP 6.6.1, with our DFT code for the band gap and the permittivities, and pydefect 0.10.1 for the correction", "known_error": "Only two deep acceptors' levels were checked, which were 0.06 and 0.13 eV deeper than measured; it binds localised holes less deeply than our study in r²SCAN, by up to 2 eV in the widest gaps."}, "notes": ["Charges from +1 to −1 were calculated, in a supercell of 96 atoms whose images lie 11.5 Å apart. There, at one mean-value k-point, away from Γ, VASP relaxed eleven defect structures with PBEsol, and then, with r²SCAN, the best at each charge that the defect held. A relaxation stops, often at its first step in the second functional, once it is predicted to gain under 4 meV more in the first or 8 meV in the second, and that gain is counted. One that runs out of steps may have up to 50 meV left. The size correction (after Kumagai and Oba) uses a static permittivity of 7.0 to 15.1 by axis. Of three sites it is on the one that is lowest at a charge of −1, by 0.07 and 0.12 eV in PBEsol. Its other charges were started only there, and on another site its levels may differ. Of the five sites that F has, only three were calculated.", "Only the nearest neighbours are listed, so longer bonds may be left out.", "The remaining notes are on the crystal's structure and ground state.", "The gap of a halide in r²SCAN is typically 25 to 35% too narrow, by our tests."], "caution": "Some of these results are doubtful; see the notes after them.", "structure": {"cell": {"a": 9.619, "b": 15.702, "c": 6.342}, "sites": [["Cs", "4g", 0.0914, 0.1155, 0], ["Cs", "4h", 0.1384, 0.7624, 0.5], ["Sb", "4g", 0.0292, 0.3712, 0], ["Sb", "4h", 0.2129, 0.499, 0.5], ["F", "4g", 0.112, 0.7182, 0], ["F", "4h", 0.1627, 0.0966, 0.5], ["F", "8i", 0.1106, 0.2949, 0.2236], ["F", "8i", 0.1237, 0.5857, 0.2442], ["F", "8i", 0.1596, 0.9524, 0.2796]], "relaxed_in": "r²SCAN", "starting_structure": "a measured one from the Crystallography Open Database"}, "values": {"host_band_gap_eV": 5.84, "stable_charges": [1, -1], "transition_levels": [{"charges": "+1/-1", "above_valence_band_eV": 2.12, "below_conduction_band_eV": 3.72}]}, "ground_state": {"method": "r²SCAN", "program": "our DFT code", "energy_above_hull_meV_per_atom": 0, "magnetic_order": "none"}, "notes_on_the_results": {"notes": ["VASP then ran HSE06 on three of the defect's structures and on the perfect cell, with the atoms held. Those are the states that were stable in r²SCAN or might become so, and the hybrid hasn't tested any other charge. The valence-band top is the perfect cell's highest level, moved by r²SCAN's step from its k-point to the true top, and the gap of 5.8 eV is HSE06's by our DFT code. These values leave out spin–orbit coupling, which narrows the ground state's gap by 0.06 eV.", "As the Fermi level rises through the gap, the defect's charge goes from +1 to −1. (+1/−1) lies 2.12 eV above the valence-band top and 3.72 eV below the conduction-band bottom. It takes more than one electron at once (negative U), and there the charge 0 lies 0.50 eV higher.", "Counting from the valence-band top, the study from r²SCAN's energies, in the same gap, has (+1/0) unsettled at 1.41 eV; (0/−1) at 2.67 eV. That study's energy at a charge of 0 isn't plain r²SCAN's, whose self-interaction tends to spread a carrier. The trapped hole's energy is taken from its orbital, as calculated in the same structure without that carrier.", "At a charge of −1, it has 1 Sb at 1.86 Å, where F had 1 Sb at 1.94 Å. At a charge of +1, it has 1 Sb at 1.81 Å, where F had 1 Sb at 1.94 Å, and lies 0.6 Å off the site, and 2 F atoms have moved 0.8 Å off their sites.", "At a charge of 0, HSE06 leaves a force of 1.0 eV/Å, net of any in the perfect cell, on an atom of a localised state that misses being stable by 0.50 eV, so that state might gain up to some tenths of an eV by relaxing. With self-interaction taken out, the study in r²SCAN traps a hole 2.67 eV from the valence-band top, at a charge of 0. Methods can differ by half an eV or more on such a carrier, even on one structure.", "HSE06 often makes so wide a gap too narrow, by a few tenths of an eV or, in the widest, by over 2 eV, so levels may lie further from one edge or both than is given, and one just inside the true gap may be missed."]}, "run_times": {"this_property": ["Our DFT code, r²SCAN single point (48 atoms, 12 k-points): 34 s on 4 vCPUs (Intel Xeon).", "Our DFT code, HSE06 single point with band energies (48 atoms, 6 k-points, bands at 3 k-points): 5.5 min on 32 vCPUs (Intel Xeon).", "Our DFT code, r²SCAN single point with band energies (48 atoms, 30 k-points, bands at 4 k-points): 24 s on 16 vCPUs (Intel Xeon).", "Our DFT code, r²SCAN DFPT Γ-point phonons, permittivity and Born charges with their ground state (48 atoms, 12 k-points, further k-points of its own for the field's response): 5.9 min on 16 vCPUs (Intel Xeon).", "pydefect, finite-size charge corrections, 19 runs: 2 to 4 s each on 4 vCPUs, summing to 51 s.", "Its runs, timed or not, include those on the perfect crystal, and the semilocal search for the defect's structures."]}}